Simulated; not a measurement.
{"formula": "Ba2UF8", "space_group": "I4/mmm", "property": "band gap", "method": {"name": "HSE06, without phonons or spin–orbit coupling", "program": "dft", "known_error": "We have no test on such magnets, and in our tests on four magnetic dioxides of actinides HSE06 missed the measured gap by 0.3 eV on average."}, "notes": ["Spin–orbit coupling, which is left out, splits a partly filled f shell, and may change this gap markedly.", "Coordinates of k are in the reciprocal axes of the conventional cell.", "The remaining notes are on the crystal's structure and ground state.", "The ground state's moments on uranium are the spins alone, without the orbital moments that spin–orbit coupling brings. The real moments on uranium, and their order, may be quite different, or they may vanish.", "An order of f orbitals can distort a crystal far more here than it really does.", "r²SCAN+U can choose the wrong magnetic order, or give one to a crystal that really has none."], "caution": "The crystal's structure or ground state is in some doubt; see the notes after the results.", "structure": {"cell": {"a": 6.306, "c": 11.187}, "sites": [["Ba", "4d", 0, 0.5, 0.25], ["U", "2a", 0, 0, 0], ["F", "16m", 0.2082, 0.2082, 0.1213]], "relaxed_in": "r²SCAN+U (U = 1 eV on uranium)", "starting_structure": "a calculated one, made by putting other elements into a structure from the Materials Project or the Crystallography Open Database and relaxing it with the learned potential PET-OMat"}, "values": {"band_gap_eV": 3.53, "gap_type": "direct", "valence_top_at": "zone-boundary point k = (0.5, 0, 0.5)", "conduction_bottom_at": "zone-boundary point k = (0.5, 0, 0.5)", "least_direct_gap_eV": 3.53, "band_gap_with_spin_orbit_eV": null, "sizes_of_the_largest_moments_within_atomic_spheres_μB": {"U": 1.71}}, "ground_state": {"method": "r²SCAN+U", "program": "dft", "energy_above_hull_meV_per_atom": 48, "band_gap_eV": 1.94, "band_gap_with_spin_orbit_eV": 1.74, "magnetic_order": "ferromagnetic", "kind_of_order_is_decided_in_this_method": false}, "notes_on_the_results": {"notes": ["Both edges belong to the majority spin.", "The valence bands are as high at Γ, to within 0.01 eV.", "HSE06 with spin–orbit coupling isn't set up here for magnets. The change that the coupling makes in r²SCAN+U would leave a gap of 3.33 eV, but what it does to this partly filled shell there needn't hold in HSE06.", "The remaining notes are on the crystal's structure and ground state.", "The crystal lies 48 meV per atom above another structure of this formula, one from Alexandria in space group C2/m.", "The magnetic order is undecided, since the lowest states are too close to rank with confidence.", "An order of the f orbitals strains the crystal by up to 1.2% and shifts atoms by up to 0.03 Å, which is averaged out in the structure that is given."]}, "run_times": {"this_property": ["HSE06 single point with band energies, 2 runs (11 atoms, 32 k-points, bands at 5 k-points, spin-polarised): 2.0 to 4.7 min each on 16 vCPUs (AMD EPYC).", "PBEsol+U single point, 2 runs (11 atoms, 16 k-points, spin-polarised): 7 to 9 s each on 4 vCPUs (AMD EPYC).", "PBEsol+U search for the lowest filling of the orbitals (11 atoms, 16 k-points, spin-polarised, light settings): 32 s on 4 vCPUs (AMD EPYC).", "Together these used 1.8 vCPU-hours."]}}